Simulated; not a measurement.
{"formula": "La2MgBi", "space_group": "P4/mmm", "property": "magnetic moments under pressure", "method": {"name": "r²SCAN+rVV10, from cells of slightly less and more volume with the shape and atoms relaxed, at 0 K", "program": "dft", "known_error": "In our tests of r²SCAN on three strongly magnetic metals, the net moment's fall with pressure was within 12% of the measured one in two of them, but three times too small in YFe₂, and in 29 crystals whose d ln m/d ln V was 1 or more, another meta-GGA found no magnetic order in half, and typically differed by a factor of two in the rest."}, "notes": ["The values leave out spin–orbit coupling."], "caution": "The crystal's structure or ground state is in some doubt; see the notes after the results.", "values": {"log_moment_slope_with_log_volume": 0.4, "hydrostatic_bulk_modulus_GPa": 45.4}, "structure": {"cell": {"a": 4.239, "c": 7.006}, "sites": [["La", "2g", 0, 0, 0.2548], ["Mg", "1c", 0.5, 0.5, 0], ["Bi", "1d", 0.5, 0.5, 0.5]], "relaxed_in": "r²SCAN+rVV10", "starting_structure": "a calculated one from the Alexandria database"}, "ground_state": {"method": "r²SCAN+rVV10", "program": "dft", "energy_above_hull_meV_per_atom": 82, "magnetic_order": "antiferromagnetic", "kind_of_order_is_decided_in_this_method": false}, "notes_on_the_results": {"notes": ["With 2% less and more volume (steps of 0.02 in ln V), and the shape and atoms relaxed, in the same magnetic order, the pressure changes by +0.94 and −0.87 GPa, which is a bulk modulus of 45.4 GPa. Each 1% of volume changes a by 0.29% and c by 0.43%.", "The integral of the spin density's size, which is 0.23 μB per atom, changes by −0.86% when squeezed and by +0.73% when stretched, so d ln m/d ln V is 0.40.", "The remaining notes are on the crystal's structure and ground state.", "The magnetic order is undecided, since the lowest states are too close to rank with confidence. DFT often gives a metal weak moments that the real one lacks, so this one's may not be real."]}, "run_times": {"this_property": ["r²SCAN+rVV10 relaxation in a fixed cell, 6 runs (8 atoms, 360 k-points, spin-polarised): from 19 s (1 step) to 81 s (3 steps) on 16 vCPUs (Intel Xeon), summing to 3.6 min."]}}